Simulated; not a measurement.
{"formula": "CaZnOS", "space_group": "P6_3mc", "property": "infrared spectrum", "method": {"name": "r²SCAN, from the harmonic vibrations at Γ and the Born charges", "program": "dft", "known_error": "In our tests of r²SCAN on 200 measured infrared and Raman lines of 41 crystals, half of the frequencies were within 1.6% and nine in ten within 7%, soft ones worst, but no intensity was compared with a measurement."}, "notes": ["By symmetry, the optical modes are 4E2, seen in Raman spectra alone; 3A1 + 3E1, seen in both Raman and infrared spectra; and 4B1, seen in neither.", "Only a few kinds of bond are examined in naming a mode's motion, so it may also stretch others.", "The lines are at their harmonic, transverse frequencies. Stability away from Γ wasn't calculated. Intensities are areas, averaged over directions and for a mole of the formula as it's written. A relative one has the largest as 100, and is null where symmetry forbids the line. Brackets give the direction of the field that is absorbed. Only the main shares of the kinetic energy are given.", "The remaining notes are on the crystal's structure and ground state.", "The gap in r²SCAN is typically 20 to 30% too narrow, by our tests."], "caution": "Some of these results are doubtful; see the notes after them.", "values": {"infrared_active_lines": 6, "strongest_line_cm-1": 364, "its_intensity_km_per_mol": 707, "total_intensity_km_per_mol": 2010, "highest_polar_longitudinal_frequency_cm-1": 619, "lines": [{"frequency_cm-1": 71, "symmetry": "E2", "relative_intensity": null, "raman_active": true, "kinetic_energy": "Zn 67%, S 23%", "motion": "shifts ZnO groups"}, {"frequency_cm-1": 97, "symmetry": "E2", "relative_intensity": null, "raman_active": true, "kinetic_energy": "Ca 70%, O 20%"}, {"frequency_cm-1": 117, "symmetry": "E1 (⊥ c)", "relative_intensity": 0, "raman_active": true, "kinetic_energy": "Ca 49%, Zn 32%"}, {"frequency_cm-1": 127, "symmetry": "B1", "relative_intensity": null, "raman_active": false, "kinetic_energy": "Zn 66%", "motion": "shifts ZnO groups"}, {"frequency_cm-1": 195, "symmetry": "B1", "relative_intensity": null, "raman_active": false, "kinetic_energy": "Ca 63%, S 34%"}, {"frequency_cm-1": 196, "symmetry": "A1 (∥ c)", "relative_intensity": 38, "raman_active": true, "kinetic_energy": "Ca 61%, S 36%"}, {"frequency_cm-1": 244, "symmetry": "E1 (⊥ c)", "relative_intensity": 83, "raman_active": true, "kinetic_energy": "S 73%, Zn 25%", "motion": "stretches Zn–S"}, {"frequency_cm-1": 244, "symmetry": "E2", "relative_intensity": null, "raman_active": true, "kinetic_energy": "S 74%, Zn 26%", "motion": "stretches Zn–S"}, {"frequency_cm-1": 264, "symmetry": "A1 (∥ c)", "relative_intensity": 2, "raman_active": true, "kinetic_energy": "Zn 45%, S 41%"}, {"frequency_cm-1": 299, "symmetry": "B1", "relative_intensity": null, "raman_active": false, "kinetic_energy": "S 54%, Ca 23%, Zn 23%"}, {"frequency_cm-1": 364, "symmetry": "E1 (⊥ c)", "relative_intensity": 100, "raman_active": true, "kinetic_energy": "O 76%, Ca 23%", "motion": "turns ZnO groups"}, {"frequency_cm-1": 365, "symmetry": "E2", "relative_intensity": null, "raman_active": true, "kinetic_energy": "O 77%, Ca 23%", "motion": "turns ZnO groups"}, {"frequency_cm-1": 539, "symmetry": "A1 (∥ c)", "relative_intensity": 62, "raman_active": true, "kinetic_energy": "O 87%", "motion": "stretches Zn–O"}, {"frequency_cm-1": 620, "symmetry": "B1", "relative_intensity": null, "raman_active": false, "kinetic_energy": "O 86%", "motion": "stretches Zn–O"}]}, "structure": {"cell": {"a": 3.75, "c": 11.333}, "sites": [["Ca", "2b", "1/3", "2/3", 0], ["Zn", "2a", 0, 0, 0.229], ["O", "2a", 0, 0, 0.0616], ["S", "2b", "1/3", "2/3", 0.3107]], "relaxed_in": "r²SCAN", "starting_structure": "a calculated one from the Materials Project"}, "ground_state": {"method": "r²SCAN", "program": "dft", "energy_above_hull_meV_per_atom": 5, "magnetic_order": "none"}, "notes_on_the_results": {"notes": ["The second strongest line, at 244 cm⁻¹, is 83% as strong as the strongest, so a small error could make them change places.", "The Born charges, as means over directions and each element's atoms, are 2.47 for Ca, 1.94 for Zn, −2.31 for O and −2.09 for S. A line's dipole needn't follow from the mean Born charges, since their principal values run from −2.34 to −1.60 for S."]}, "run_times": {"this_property": ["r²SCAN DFPT Γ-point phonons, permittivity and Born charges with their ground state (8 atoms, 72 k-points, further k-points of its own for the field's response): 42 s on 4 vCPUs (AMD EPYC)."]}}